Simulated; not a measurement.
{"material": "amorphous SiO₂/largely crystalline HfO₂ with an oxide layer of 75% Ge and 25% Th", "family": "dipole layers between amorphous silica and largely crystalline hafnia", "design": {"dopant": "Ge", "codopant": "Th", "share": 25}, "added_cations_1e14_per_cm2": {"Ge": 5.44, "Th": 1.81}, "method": "Learned potentials made this structure. NEP89 quenched the two films, and PET-MAD relaxed them, and then, with every mass set to 25 u, melted the middle of the stack at 5000 K, held it at 3200 K for 4.5 ps, cooled it to 1400 K in 9 ps and then to 100 K, and relaxed it. r²SCAN at 500 eV (PAW, Γ point, dipole correction) then relaxed it for up to 12 steps, towards 0.12 eV/Å. Atoms tagged 0 stayed where the potentials put them, and those tagged 2 moved as one body. The undoped stacks' and crystalline oxides' values were calculated beforehand in the DFT code, with the same PAW files. A threshold shift is the vacuum step of a blank, which is the same stack with a layer of HfO₂, less this stack's.", "check_against_measurements": "This method missed its check: for six elements, differences between mean shifts were 0.32 V off, where 0.25 was allowed and predicting no change gives 0.44. That supports a large change's direction, and not its size. The other quantities are unchecked. No measured shift was compared for Ge. No measured shift was compared for Th.", "limits": "There is no silicon channel, gate metal or fixed charge, and the layer was put at the interface by hand. The potentials have no explicit long-range electrostatics. PET-MAD's energies favour large dipoles more than r²SCAN's do, so it probably exaggerates differences between layers. The slab's free faces can set its gap. The melt's height is fixed by an assumed volume for each oxide, which the added thickness mostly repeats.", "note": "This is one small glass. Its step scatters from glass to glass by 0.6 to 1.2 V, depending on the layer, so only the mean of many is a prediction. A state's shares are as the DFT code divides it among the atoms, and another division would give other shares.", "zero_of_the_shifts": "The blank only adds HfO₂ to HfO₂, which should shift nothing, yet its vacuum step lies 0.26 ± 0.05 V from that of the stack with no layer, for an unknown cause. So the zero of these shifts is unsure by about that much, and those from the blank were mostly more negative than the measured ones. This layer's mean shift is negative from the blank and positive from the stack with no layer, so the calculation doesn't show which way it moves a threshold.", "threshold_shift_of_all_cells_V": {"mean": -0.106, "standard_error": 0.07, "cells": 124, "mean_from_the_stack_with_no_layer": 0.166}, "r2SCAN": {"vacuum_step_hafnia_less_silica_eV": -1.192, "slab_gap_eV": 3.36, "highest_filled_state_shares": {"O": 0.95, "Si": 0.0, "Hf": 0.05, "Th": 0.0, "Ge": 0.0}, "lowest_empty_state_shares": {"O": 0.5, "Si": 0.0, "Hf": 0.21, "Th": 0.03, "Ge": 0.25}, "threshold_shift_V": 0.021, "largest_force_left_eV_per_angstrom": 0.078, "dopants": {"Ge": {"effective_coordination_number": 4.26, "oxygen_bond_angstrom": 1.796, "share_of_its_oxygens_on_Si": 0.25, "share_of_its_oxygens_on_Hf": 0.67}, "Th": {"effective_coordination_number": 4.47, "oxygen_bond_angstrom": 2.251, "share_of_its_oxygens_on_Si": 0.6, "share_of_its_oxygens_on_Hf": 0.4}}, "Si_O_Si_bridges": 39, "oxygens_on_one_Si": 18, "O_O_bonds": 0}, "structure_from_the_learned_potentials": {"cell_angstrom": [10.5, 10.5, 29.0], "elements": "O O O O O Si Si O O O O O O O Si O O Si O O O Si Si Si Si O O Si O O O Si O Si O O O O O O O Si O O O Si O Si O O Si Si O O Si O Si O O Si Si O O O Si O Si O O Si O Si Hf Hf Hf Hf Hf O O O O Hf O O Hf O Hf Hf Hf O O O O Hf O Hf O O O O O O O O O O O O O O O Hf Hf O Hf O Hf O O O Hf O Hf O O O O Hf O Hf O Hf Hf Hf O O O O O O O O O Hf O O O O O Th Ge Ge Ge O O O O O O Ge O Th Ge O O O Ge O", "tags": "111011110011111000011110100010110000011011011000010000010010110001100001212121212122212122111222111222212211211212212212111122111111212212212211111111111111111111111111", "positions_angstrom": [[5.686, 8.115, 15.741], [1.953, 7.751, 10.441], [2.259, 4.791, 9.938], [6.349, 4.383, 5.659], [6.919, 9.071, 9.034], [4.684, 8.994, 14.736], [2.555, 4.613, 11.506], [5.334, 8.775, 13.267], [3.03, 7.819, 6.011], [0.044, 4.913, 8.389], [10.322, 0.491, 9.64], [4.761, 5.202, 14.653], [7.774, 0.764, 10.208], [6.24, 3.836, 12.848], [3.895, 0.606, 10.759], [4.617, 9.996, 6.18], [5.6, 1.878, 5.665], [1.66, 4.864, 8.446], [2.139, 3.711, 7.414], [7.335, 10.258, 16.695], [7.387, 9.13, 11.661], [4.789, 4.185, 13.394], [2.443, 8.872, 9.331], [7.954, 4.515, 5.923], [6.805, 8.198, 12.851], [3.749, 8.804, 8.36], [10.024, 2.492, 7.345], [2.183, 3.877, 5.793], [6.308, 3.155, 9.878], [4.959, 3.397, 7.739], [1.787, 10.011, 16.439], [8.444, 2.758, 15.951], [3.728, 3.622, 5.363], [8.817, 10.15, 6.059], [9.662, 0.844, 5.328], [1.021, 2.878, 5.197], [1.15, 9.013, 8.358], [2.073, 3.094, 11.814], [6.513, 6.464, 9.257], [2.187, 6.271, 7.851], [0.746, 8.522, 12.92], [2.674, 2.131, 12.98], [5.723, 0.973, 8.138], [9.776, 8.522, 10.06], [2.693, 10.206, 10.194], [6.803, 7.678, 8.21], [1.872, 5.429, 5.384], [10.202, 9.527, 8.842], [5.679, 7.827, 7.041], [5.319, 10.37, 10.724], [5.149, 3.364, 6.111], [10.038, 2.383, 5.717], [9.385, 9.998, 7.561], [8.171, 4.303, 7.539], [5.798, 0.552, 6.556], [4.011, 1.954, 9.853], [9.48, 3.697, 8.287], [8.848, 3.365, 5.177], [6.857, 2.533, 15.885], [4.233, 8.568, 6.846], [6.842, 9.947, 10.389], [9.208, 2.988, 9.743], [7.244, 10.468, 6.176], [8.555, 5.945, 5.407], [9.135, 7.288, 6.126], [4.135, 4.808, 11.917], [5.299, 2.357, 8.93], [8.223, 7.359, 7.485], [0.26, 7.228, 6.304], [1.817, 6.752, 6.339], [8.934, 8.699, 5.325], [9.232, 1.436, 10.365], [0.931, 1.342, 23.387], [2.151, 6.563, 18.266], [3.526, 3.092, 22.302], [10.205, 8.536, 19.555], [8.774, 6.592, 22.279], [1.281, 3.369, 19.68], [2.409, 4.841, 22.006], [6.584, 7.905, 18.901], [7.654, 4.843, 21.994], [5.744, 0.993, 16.634], [4.896, 3.096, 23.775], [7.338, 10.086, 23.812], [6.19, 1.34, 23.398], [8.801, 9.937, 20.198], [3.526, 6.594, 22.299], [0.033, 0.668, 16.509], [8.772, 10.092, 22.278], [2.083, 3.09, 23.823], [1.171, 7.152, 16.617], [0.752, 6.575, 19.688], [1.301, 1.7, 13.784], [6.191, 4.842, 23.395], [10.141, 3.092, 23.754], [0.935, 4.84, 23.389], [9.034, 4.229, 15.754], [8.873, 5.157, 18.316], [6.696, 6.677, 12.337], [4.936, 1.348, 21.816], [4.936, 8.342, 21.815], [7.34, 6.592, 23.81], [2.081, 6.592, 23.815], [3.958, 7.436, 17.785], [7.655, 8.341, 21.991], [10.183, 1.345, 21.797], [6.094, 5.29, 18.85], [8.964, 3.006, 20.106], [10.184, 8.346, 21.799], [1.849, 8.726, 18.926], [4.067, 10.02, 20.301], [6.192, 8.34, 23.394], [4.662, 1.293, 19.546], [7.339, 3.093, 23.812], [0.935, 8.343, 23.386], [3.799, 6.502, 20.149], [3.524, 10.095, 22.298], [4.895, 10.095, 23.77], [9.919, 6.436, 11.667], [2.08, 10.093, 23.819], [1.166, 8.35, 14.919], [8.786, 6.833, 20.187], [2.362, 3.001, 18.072], [4.413, 2.219, 17.644], [10.142, 6.593, 23.753], [4.895, 6.594, 23.775], [2.523, 1.072, 18.898], [4.776, 8.315, 19.473], [9.944, 9.359, 15.561], [9.915, 5.784, 16.623], [1.266, 2.21, 16.684], [10.319, 4.632, 19.716], [8.772, 3.093, 22.279], [8.611, 1.227, 19.231], [2.408, 1.344, 22.004], [10.183, 4.84, 21.801], [6.588, 1.201, 18.945], [2.41, 8.346, 22.005], [4.934, 4.847, 21.816], [9.872, 4.001, 13.045], [10.139, 10.098, 23.752], [7.654, 1.342, 22.0], [9.243, 7.777, 17.855], [7.987, 8.577, 16.018], [4.05, 3.23, 20.116], [3.166, 8.405, 14.765], [10.218, 10.493, 18.345], [10.479, 6.417, 14.604], [0.875, 4.866, 17.664], [6.69, 5.026, 10.943], [0.086, 5.597, 13.055], [10.194, 2.31, 13.348], [4.628, 4.897, 19.757], [9.004, 2.01, 17.316], [3.736, 2.995, 13.848], [9.576, 1.514, 11.958], [1.78, 5.559, 12.578], [9.341, 1.801, 14.848], [4.45, 10.018, 17.962], [2.617, 10.056, 17.995], [3.464, 0.917, 12.297], [5.319, 6.032, 16.559], [7.842, 6.63, 18.677], [3.504, 4.876, 18.142], [7.835, 8.32, 14.1], [4.804, 0.059, 15.189], [0.391, 7.909, 11.314], [7.58, 6.55, 16.688]]}, "structure_after_r2SCAN": {"cell_angstrom": [10.5, 10.5, 29.0], "elements": "O O O O O Si Si O O O O O O O Si O O Si O O O Si Si Si Si O O Si O O O Si O Si O O O O O O O Si O O O Si O Si O O Si Si O O Si O Si O O Si Si O O O Si O Si O O Si O Si Hf Hf Hf Hf Hf O O O O Hf O O Hf O Hf Hf Hf O O O O Hf O Hf O O O O O O O O O O O O O O O Hf Hf O Hf O Hf O O O Hf O Hf O O O O Hf O Hf O Hf Hf Hf O O O O O O O O O Hf O O O O O Th Ge Ge Ge O O O O O O Ge O Th Ge O O O Ge O", "tags": "111011110011111000011110100010110000011011011000010000010010110001100001212121212122212122111222111222212211211212212212111122111111212212212211111111111111111111111111", "positions_angstrom": [[5.728, 8.202, 15.584], [1.963, 7.689, 10.384], [2.258, 4.766, 9.919], [6.349, 4.383, 5.659], [6.915, 9.096, 8.967], [4.714, 9.036, 14.554], [2.598, 4.562, 11.463], [5.372, 8.741, 13.103], [3.03, 7.819, 6.011], [0.044, 4.913, 8.389], [10.346, 0.493, 9.622], [4.741, 5.225, 14.476], [7.78, 0.77, 10.118], [6.305, 3.829, 12.768], [3.899, 0.573, 10.726], [4.617, 9.996, 6.18], [5.6, 1.878, 5.665], [1.66, 4.864, 8.446], [2.139, 3.711, 7.414], [7.402, 10.33, 16.5], [7.435, 9.121, 11.552], [4.832, 4.162, 13.268], [2.444, 8.847, 9.317], [7.954, 4.515, 5.923], [6.855, 8.175, 12.725], [3.749, 8.804, 8.36], [10.024, 2.492, 7.345], [2.183, 3.877, 5.793], [6.315, 3.128, 9.864], [4.959, 3.397, 7.739], [1.791, 10.041, 16.214], [8.461, 2.784, 15.773], [3.728, 3.622, 5.363], [8.817, 10.15, 6.059], [9.662, 0.844, 5.328], [1.021, 2.878, 5.197], [1.15, 9.013, 8.358], [2.098, 3.048, 11.768], [6.526, 6.468, 9.254], [2.187, 6.271, 7.851], [0.745, 8.533, 12.789], [2.714, 2.092, 12.932], [5.723, 0.973, 8.138], [9.751, 8.504, 10.02], [2.687, 10.166, 10.202], [6.803, 7.678, 8.21], [1.872, 5.429, 5.384], [10.202, 9.527, 8.842], [5.679, 7.827, 7.041], [5.331, 10.361, 10.679], [5.149, 3.364, 6.111], [10.038, 2.383, 5.717], [9.385, 9.998, 7.561], [8.171, 4.303, 7.539], [5.798, 0.552, 6.556], [3.993, 1.931, 9.834], [9.48, 3.697, 8.287], [8.848, 3.365, 5.177], [6.875, 2.582, 15.696], [4.233, 8.568, 6.846], [6.848, 9.96, 10.32], [9.207, 3.0, 9.745], [7.244, 10.468, 6.176], [8.555, 5.945, 5.407], [9.135, 7.288, 6.126], [4.176, 4.741, 11.816], [5.285, 2.352, 8.925], [8.223, 7.359, 7.485], [0.26, 7.228, 6.304], [1.817, 6.752, 6.339], [8.934, 8.699, 5.325], [9.232, 1.423, 10.318], [0.905, 1.333, 23.117], [2.145, 6.56, 18.058], [3.499, 3.083, 22.032], [10.184, 8.534, 19.307], [8.748, 6.583, 22.009], [1.3, 3.362, 19.443], [2.383, 4.832, 21.737], [6.565, 7.898, 18.584], [7.628, 4.834, 21.724], [5.773, 1.028, 16.419], [4.87, 3.087, 23.506], [7.312, 10.077, 23.542], [6.164, 1.332, 23.128], [8.743, 9.906, 19.934], [3.5, 6.585, 22.03], [0.022, 0.682, 16.312], [8.746, 10.083, 22.008], [2.057, 3.081, 23.553], [1.189, 7.162, 16.409], [0.728, 6.569, 19.456], [1.324, 1.652, 13.706], [6.165, 4.833, 23.126], [10.114, 3.083, 23.484], [0.909, 4.83, 23.119], [9.083, 4.233, 15.529], [8.879, 5.136, 18.077], [6.766, 6.642, 12.254], [4.91, 1.339, 21.547], [4.91, 8.333, 21.545], [7.313, 6.583, 23.54], [2.055, 6.583, 23.546], [3.931, 7.469, 17.561], [7.629, 8.332, 21.721], [10.157, 1.336, 21.527], [6.128, 5.286, 18.631], [8.947, 3.005, 19.855], [10.157, 8.337, 21.529], [1.827, 8.729, 18.683], [4.026, 10.016, 20.034], [6.166, 8.33, 23.124], [4.646, 1.297, 19.301], [7.313, 3.084, 23.542], [0.909, 8.334, 23.117], [3.802, 6.503, 19.892], [3.498, 10.086, 22.029], [4.869, 10.086, 23.501], [9.969, 6.364, 11.53], [2.054, 10.084, 23.55], [1.197, 8.387, 14.773], [8.741, 6.845, 19.925], [2.376, 3.014, 17.823], [4.414, 2.231, 17.396], [10.116, 6.584, 23.483], [4.869, 6.585, 23.505], [2.529, 1.083, 18.646], [4.783, 8.33, 19.224], [9.961, 9.378, 15.383], [9.931, 5.799, 16.407], [1.258, 2.226, 16.464], [10.322, 4.597, 19.463], [8.746, 3.084, 22.009], [8.59, 1.214, 19.001], [2.381, 1.335, 21.734], [10.157, 4.831, 21.531], [6.561, 1.187, 18.7], [2.384, 8.337, 21.736], [4.907, 4.838, 21.546], [9.92, 3.955, 12.879], [10.113, 10.089, 23.483], [7.628, 1.332, 21.731], [9.242, 7.771, 17.61], [7.999, 8.61, 15.871], [4.046, 3.236, 19.85], [3.206, 8.437, 14.608], [10.21, 10.506, 18.146], [10.474, 6.416, 14.43], [0.899, 4.869, 17.433], [6.913, 4.978, 10.882], [0.128, 5.546, 12.93], [10.236, 2.279, 13.241], [4.642, 4.902, 19.503], [9.016, 2.054, 17.142], [3.795, 2.967, 13.765], [9.543, 1.463, 11.909], [1.836, 5.514, 12.542], [9.336, 1.786, 14.701], [4.455, 10.024, 17.708], [2.626, 10.056, 17.764], [3.492, 0.865, 12.27], [5.314, 6.113, 16.347], [7.817, 6.587, 18.418], [3.525, 4.888, 17.91], [7.885, 8.302, 13.963], [4.844, 0.108, 14.956], [0.395, 7.872, 11.222], [7.577, 6.533, 16.464]]}, "run_times": ["melt and quench of 2 cells with the learned potential PET-MAD, 64 runs (168 atoms): 2,076 to 5,942 s each on 4 vCPUs (AMD EPYC, Intel Xeon).", "r²SCAN relaxation, 127 runs (168 atoms): 163 to 1,431 s each on 16 vCPUs (AMD EPYC, Intel Xeon).", "HSE06 single point, 4 runs (168 atoms): 518 to 877 s each on 16 vCPUs (AMD EPYC, Intel Xeon)."]}